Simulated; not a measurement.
{"formula": "Sr3CaV4O12", "space_group": "P2/m", "property": "altermagnetism and spin splitting", "method": {"name": "r²SCAN+U (U = 1 eV on V)", "program": "dft", "known_error": "Its classing of a given order agreed with a second analysis for all 137 antiferromagnets in our tests, so it is as sure as the calculated order and structure."}, "notes": ["These values belong to the calculated collinear order, which may well not be the real one, and another order would have others.", "The remaining notes are on the crystal's structure and ground state.", "r²SCAN+U can choose the wrong magnetic order, or give one to a crystal that really has none.", "A U can give moments to a compound with one d electron that really has none, as it does the metal SrVO₃, and VO₂, whose ions really pair."], "values": {"is_altermagnet": false, "largest_spin_moment_within_a_sphere_μB": 0.75}, "structure": {"cell": {"a": 5.358, "b": 3.936, "c": 10.757, "beta": 90.27}, "sites": [["Sr", "1a", 0, 0, 0], ["Sr", "2m", 0.4981, 0, 0.7497], ["Ca", "1c", 0, 0, 0.5], ["V", "1e", 0.5, 0.5, 0], ["V", "1h", 0.5, 0.5, 0.5], ["V", "2n", -0.0022, 0.5, 0.7462], ["O", "1d", 0.5, 0, 0], ["O", "1g", 0.5, 0, 0.5], ["O", "2m", -0.0006, 0, 0.7431], ["O", "2n", 0.2544, 0.5, 0.8605], ["O", "2n", 0.2718, 0.5, 0.359], ["O", "2n", 0.2254, 0.5, 0.6041], ["O", "2n", 0.2437, 0.5, 0.1125]], "relaxed_in": "r²SCAN+U (U = 1 eV on V)", "starting_structure": "a calculated one from the Materials Project"}, "ground_state": {"method": "r²SCAN+U", "program": "dft", "energy_above_hull_meV_per_atom": 32, "magnetic_order": "antiferromagnetic"}, "notes_on_the_results": {"notes": ["In the calculated order, spins are parallel out to 3.82 Å, and opposed in all of the V1–V1 pairs at 3.94 Å and in all of the V2–V2 pairs at 3.94 Å. An element's sites are numbered as they come in the structure. The real crystal's pattern can be another.", "It isn't an altermagnet, since a translation takes one spin's atoms to the other's, which makes the two spins' bands the same at every k-point. None of the orders that were searched is one."]}}